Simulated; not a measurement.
{"formula": "GaV3O8", "space_group": "Cm", "property": "refractive index and optical absorption", "method": {"name": "r²SCAN+U by independent particles, moved to HSE06's gap, without excitons, local fields, phonons or spin–orbit coupling", "program": "dft", "known_error": "We have no test on magnets, and in our tests on 54 other crystals with direct gaps over 1.2 eV, it missed the refractive index measured below the gap by 3% on average."}, "notes": ["HSE06 can hold up moments and open a false gap in a compound that is really a metal, as many with one d electron or a mixed valence are.", "The onsets share the error of HSE06's gap. In our tests on seven magnetic oxides of Ti or V, HSE06's gap was 0.9 to 2.2 eV wider than the measured one.", "Coordinates of k are in the reciprocal axes of the conventional cell.", "The remaining notes are on the crystal's structure and ground state.", "r²SCAN+U can choose the wrong magnetic order, or give one to a crystal that really has none.", "A U can give moments to a compound with one d electron that really has none, as it does the metal SrVO₃, and VO₂, whose ions really pair."], "caution": "Some of these results are doubtful; see the notes after them.", "values": {"refractive_index_at_long_wavelengths": 2.48, "electronic_permittivity": 6.17, "refractive_index_at_589_nm": 2.99, "refractive_index_at_589_nm_by_polarisation": {"along b": 2.78, "nearly perpendicular to the ab plane": 2.96, "at 3° from a": 3.2}, "birefringence_at_long_wavelengths": 0.315, "birefringence_at_589_nm": 0.423, "abbe_number": null, "onset_of_direct_absorption_at_1_per_μm_eV": 1.93, "onset_above_band_gap_eV": 0.13, "onset_of_direct_absorption_at_10_per_μm_eV": 2.22, "direct_absorption_at_589_nm_per_μm": 5.0, "efficiency_of_an_ideal_solar_cell_0.5_μm_thick_by_direct_absorption_percent": 22.0}, "structure": {"cell": {"a": 11.843, "b": 3.723, "c": 6.476, "beta": 106.94}, "sites": [["Ga", "2a", 0, 0, 0], ["V", "2a", 0.0915, 0, 0.5697], ["V", "2a", 0.3017, 0, 0.0346], ["V", "2a", 0.3971, 0, 0.6141], ["O", "2a", 0.0618, 0, 0.3034], ["O", "2a", 0.1511, 0, 0.9446], ["O", "2a", 0.2567, 0, 0.6487], ["O", "2a", 0.3378, 0, 0.3016], ["O", "2a", 0.4578, 0, 0.9492], ["O", "2a", 0.563, 0, 0.612], ["O", "2a", 0.8309, 0, 1.0017], ["O", "2a", 0.9412, 0, 0.6532]], "relaxed_in": "r²SCAN+U (U = 1 eV on V)", "starting_structure": "a calculated one from the Alexandria database"}, "ground_state": {"method": "r²SCAN+U", "program": "dft", "energy_above_hull_meV_per_atom": 29, "magnetic_order": "ferromagnetic", "kind_of_order_is_decided_in_this_method": false}, "notes_on_the_results": {"notes": ["Every transition is moved up by 1.17 eV, which makes the least direct gap 1.92 eV, as in HSE06. The band gap in HSE06 is 1.80 eV, and without phonons nothing is absorbed between the two.", "The transition across r²SCAN+U's least direct gap, at the zone-boundary point k = (0.5, 0.5, −0.5), is weak: its Kane energy 2|p|²/m is 0.03 eV, as a mean over polarisations. No transition at that point up to 3.0 eV higher has a mean Kane energy of 1 eV.", "Some polarisation reaches 1 per μm at 1.92 eV, and at 2.04 eV all of them do, a spread of 0.11 eV.", "Up to 9 eV, the mean ε₂, smoothed, has peaks of 5.4 at 2.5 eV, 4.7 at 3.1 eV, 5.3 at 5.0 eV and 6.3 at 5.8 eV.", "Light of 589 nm lies above the direct gap, so the index there is the real part of a complex one, which we haven't tested and which can change fast with the wavelength. The mean index rises by 0.0132 from 656 to 486 nm, for an Abbe number of 151.2, which doesn't count, since the crystal absorbs at or near those wavelengths.", "Sunlight (AM1.5G) offers 19.7 mA/cm² above the band gap of 1.80 eV, of which a film 500 nm thick on a mirror, with no reflection at its front, absorbs 16.0. With only the radiative loss of a perfect absorber with that gap, a film's efficiency would be 22.0%. That is as uncertain as the absorption near the edge.", "The shift exceeds the gap that it corrects, so the strength of the absorption near the edge is uncertain. Where that absorption is strong, the index is uncertain too, even at long wavelengths. In a magnet one shift for all transitions is crude, and those within an ion's own shell, which colour many such crystals, are missing.", "The remaining notes are on the crystal's structure and ground state.", "Another structure of this formula, one from Alexandria in space group Cm too, with much the same sites, lies 5 meV per atom below the crystal.", "The magnetic order is undecided, since the lowest states are too close to rank with confidence."]}, "run_times": {"this_property": ["HSE06 single point with band energies (12 atoms, 72 k-points, bands at 5 k-points, spin-polarised): 2.5 min on 16 vCPUs (AMD EPYC).", "r²SCAN+U single point with independent-particle optics, 2 runs (12 atoms, 300 k-points, spin-polarised): 24 s (1 k-point for the optics, 31 empty bands) and 5.1 min (48 empty bands) on 16 vCPUs (AMD EPYC).", "Together these used 2.1 vCPU-hours."]}}